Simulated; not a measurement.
{"formula": "BaPd2Si4", "space_group": "I4/mmm", "property": "Bader charges", "method": {"name": "r²SCAN, with Bader's analysis of the density", "program": "our DFT code", "known_error": "In our tests on over 100 crystals, our DFT code's and VASP's mean charges of an element differed by 0.01 e in the median, and by about 0.3 e at most, in perchlorates, where our DFT code's match a calculation with all the electrons."}, "notes": ["A Bader charge is not an oxidation state: in a salt it's usually smaller, and in an alloy it also counts how the atoms share the space.", "Our own script averages the atoms' charges, and gives any maximum of the density on a bond between two like atoms of a non-metal or metalloid to those atoms.", "Electrons between the atoms, as in an electride, count as an atom's unless the density has a maximum there."], "structure": {"cell": {"a": 7.001, "c": 6.084}, "sites": [["Ba", "2a", 0, 0, 0], ["Pd", "4d", 0, 0.5, 0.25], ["Si", "8j", 0.2602, 0.5, 0]], "relaxed_in": "r²SCAN", "starting_structure": "a calculated one from the Alexandria database"}, "values": {"mean_charges_e": {"Ba": 1.36, "Pd": -0.96, "Si": 0.14}, "mean_basin_volumes_Å3": {"Ba": 26.7, "Pd": 23.6, "Si": 18.8}}, "ground_state": {"method": "r²SCAN", "program": "our DFT code", "energy_above_hull_meV_per_atom": 95, "magnetic_order": "none"}, "run_times": {"this_property": ["Our DFT code, r²SCAN single point with Bader charges (7 atoms, 576 k-points): 17 s on 4 vCPUs (AMD EPYC)."]}}